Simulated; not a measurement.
{"formula": "Mg2Ag3Au3", "space_group": "Immm", "property": "plasma frequency and Fermi velocity", "method": {"name": "r²SCAN", "program": "The DFT code and BoltzTraP2 26.3.1", "known_error": "In our tests on 28 metals, its plasma frequencies missed the measured ones by 13% in the median and were mostly too high, most of all in the magnets Fe and FeSn, at 1.7 and 2.6 times the measured."}, "notes": ["BoltzTraP2 interpolated the bands from 258 irreducible k-points. The sums over the Fermi surface are at 300 K, without spin–orbit coupling. The plasma frequency is Drude's, unscreened. All electrons are taken to have one mean free path λ, which isn't calculated. Correlations that make electrons heavier are left out."], "structure": {"cell": {"a": 4.799, "b": 4.792, "c": 12.187}, "sites": [["Mg", "4i", 0, 0, 0.2529], ["Ag", "2a", 0, 0, 0], ["Ag", "4j", 0.5, 0, 0.3769], ["Au", "2c", 0.5, 0.5, 0], ["Au", "4j", 0.5, 0, 0.1335]], "relaxed_in": "r²SCAN", "starting_structure": "a calculated one from the Alexandria database"}, "values": {"plasma_frequency_eV": 6.95, "rms_fermi_velocity_1e5_m_per_s": 10.9, "resistivity_times_mean_free_path_1e-16_ohm_m2": 11.4, "lowest_plasma_frequency_eV": 6.63, "highest_plasma_frequency_eV": 7.16, "resistivity_times_mean_free_path_along_best_axis_1e-16_ohm_m2": 10.7, "resistivity_times_mean_free_path_along_worst_axis_1e-16_ohm_m2": 12.4}, "ground_state": {"method": "r²SCAN", "program": "dft", "energy_above_hull_meV_per_atom": 65, "magnetic_order": "none"}, "notes_on_the_results": {"notes": ["The plasma frequency is 7.16 eV along b, 7.06 along a and 6.63 along c, with a root mean square of 6.95. On their own k-mesh, these sums have 0.27 states per eV and atom at the Fermi level.", "The resistivity times λ is 10.7 × 10⁻¹⁶ Ω m² along b, 11.2 along a and 12.4 along c, with a harmonic mean of 11.4."]}, "run_times": {"this_property": ["r²SCAN single point with band energies (8 atoms, 320 k-points, bands at 98 k-points): 19 s on 4 vCPUs (AMD EPYC).", "r²SCAN single point with band energies, 2 runs (8 atoms, 320 k-points): 11 s (bands at 258 k-points) and 16 s (bands at 320 k-points) on 16 vCPUs (AMD EPYC).", "BoltzTraP2, band interpolation and Boltzmann transport, 2 runs (8 atoms, 6 bands): 12 s (98 irreducible k-points) and 13 s (258 irreducible k-points) on 4 vCPUs (AMD EPYC).", "Together these used 10 vCPU-minutes."]}}